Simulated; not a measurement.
{"material": "amorphous NbSmO₄ on Ge", "family": "amorphous insulators on silicon, germanium and other cubic channels", "design": {"channel": "Ge", "host": "Sm", "guest": "Nb", "share": 0.5, "nitrogen": 0}, "what": "one periodic stack of amorphous NbSmO₄ and Ge(001), with two interfaces", "formula": "Nb20Sm20Ge88O96", "method": "A stack is periodic, with two abrupt interfaces on Ge(001), and has no native oxide, interlayer, hydrogen or fixed charge. The insulator has just enough extra anions to take the electrons of the faces' cut bonds. The insulator was melted and quenched between the faces by the learned potential PET-MAD, with every mass set to 25 u, under restraints that keep the channel whole, its back bonds free of anions, the anions apart and the film unpolarised. Then r²SCAN relaxed it for up to about eight steps at one k-point, with the channel's inner planes held, and lined up the two sides by the potentials at their atoms. The insulator's edges are medians over 6 cells of the glass alone, which PET-MAD quenched and r²SCAN relaxed. They are from PBE0 with 1/ε∞ of exact exchange, in one snapshot of PET-MAD's zero-point and 300 K vibrations. The channel's edges are HSE06's at r²SCAN's lattice, with the valence edge raised as spin–orbit coupling raises r²SCAN's. The code is our DFT code, but for the channel's lattice and spin–orbit shift and the glass's ε∞, which are VASP's.", "check_against_measurements": {"summary": "This method failed its check, against internal photoemission from one group on 12 channels and photoemission from seven groups on silicon. Between channels, a change in the insulator's conduction edge over the channel's valence edge was 0.68 eV off (root mean square), where 0.5 was allowed and predicting no change gives 0.70. A change of insulator was 0.69 eV off for electrons, against 0.64, and 0.87 for holes, against 0.92. Without silica, both were about twice as far off as predicting no change. Against internal photoemission, the conduction edges of insulators other than silica lay 0.5 eV too low on silicon, on average, and 0.5 eV too high on germanium. Barriers for holes were 0.7 eV too high on average, and Al₂O₃'s and HfO₂'s on silicon 0.9 to 2.3 eV too high. Nine of the alloy channels weren't compared, SiGe among them. The channel's gap, which the barrier for electrons subtracts, is unchecked, as are the density, the permittivity and the bonds.", "properties": {}}, "known_limit": "Where our DFT code holds a lanthanide's 4f shell in the core, it uses pslibrary's PAW files with an added f projector. That projector was set by agreement with VASP, so a repeat in VASP isn't wholly independent.", "caveats": ["The potential feels no long-range field, and it sets where the ions near the interface end up, and so the interface's dipole. Melting eight pairs again in r²SCAN moved their mean barriers by up to 0.7 eV, and the standard errors leave that out.", "A stack has a gap if r²SCAN gives it over 0.3 eV at its one k-point. The others are averaged in, and the mean is unsound if they are the majority.", "The learned potential treated Sm as Y. DFT has Sm with its 4f shell in the core, so the edges leave out any 4f levels.", "By our own rule, a cell is partly crystallised if its cations' strongest Bragg peak is over half a perfect crystal's. Glassy ones have 0.15 to 0.4 of it, and some lie between.", "The hybrid's gaps of these glasses can miss those of real films by about 2 eV either way. Silica's is 9.9 eV against a measured 8.9 (Afanas'ev and Stesmans, 2000)."], "this_stack": {"electron_barrier_ev": 2.401, "hole_barrier_ev": 2.421, "r2scan_gap_at_one_k_point_ev": 0.445}, "mean_of_all_stacks": {"electron_barrier_ev": 1.969, "hole_barrier_ev": 2.855, "percent_with_a_gap": 100.0}, "partly_crystallised": false, "strongest_bragg_peak_of_the_cations": 0.255, "mean_atom_of_the_channel_faces": {"bonds_to_insulator_anions": 2.0, "bonds_to_insulator_cations": 0.0, "bonds_along_the_face": 0.0, "share_with_under_four_bonds": 0.062}, "largest_force_left_ev_angstrom": 0.39, "quench_ps": 13.8, "structure_from_learned_potential": {"lattice_angstrom": [[11.361, 0.0, 0.0], [0.0, 11.361, 0.0], [0.0, 0.0, 33.341]], "sites_fractional": [["Ge", 0.0196, 0.0117, 0.4266], ["Ge", 0.2292, 0.2372, 0.4218], ["Ge", 0.9744, 0.4791, 0.4239], ["Ge", 0.2764, 0.7759, 0.4248], ["Ge", 0.4868, 0.9863, 0.4239], ["Ge", 0.7584, 0.2604, 0.4413], ["Ge", 0.534, 0.5136, 0.4264], ["Ge", 0.722, 0.7377, 0.4184], ["Ge", 0.1175, 0.3747, 0.3808], ["Ge", 0.3765, 0.1277, 0.3821], ["Ge", 0.1325, 0.8794, 0.382], ["Ge", 0.3822, 0.6224, 0.3861], ["Ge", 0.6403, 0.3663, 0.3854], ["Ge", 0.8668, 0.1292, 0.389], ["Ge", 0.6149, 0.8764, 0.3778], ["Ge", 0.8741, 0.6273, 0.3823], ["Ge", 0.9929, 0.2444, 0.3413], ["Ge", 0.2526, 0.0036, 0.3396], ["Ge", 0.0035, 0.7528, 0.3418], ["Ge", 0.2513, 0.5025, 0.3427], ["Ge", 0.5038, 0.2549, 0.3421], ["Ge", 0.7529, 0.0028, 0.3421], ["Ge", 0.4937, 0.7451, 0.3392], ["Ge", 0.7506, 0.4989, 0.3408], ["Ge", 0.125, 0.125, 0.2982], ["Ge", 0.375, 0.375, 0.2982], ["Ge", 0.125, 0.625, 0.2982], ["Ge", 0.375, 0.875, 0.2982], ["Ge", 0.625, 0.125, 0.2982], ["Ge", 0.875, 0.375, 0.2982], ["Ge", 0.625, 0.625, 0.2982], ["Ge", 0.875, 0.875, 0.2982], ["Ge", 0.0, 0.0, 0.2556], ["Ge", 0.25, 0.25, 0.2556], ["Ge", 0.0, 0.5, 0.2556], ["Ge", 0.25, 0.75, 0.2556], ["Ge", 0.5, 0.0, 0.2556], ["Ge", 0.75, 0.25, 0.2556], ["Ge", 0.5, 0.5, 0.2556], ["Ge", 0.75, 0.75, 0.2556], ["Ge", 0.125, 0.375, 0.213], ["Ge", 0.375, 0.125, 0.213], ["Ge", 0.125, 0.875, 0.213], ["Ge", 0.375, 0.625, 0.213], ["Ge", 0.625, 0.375, 0.213], ["Ge", 0.875, 0.125, 0.213], ["Ge", 0.625, 0.875, 0.213], ["Ge", 0.875, 0.625, 0.213], ["Ge", 0.0, 0.25, 0.1704], ["Ge", 0.25, 0.0, 0.1704], ["Ge", 0.0, 0.75, 0.1704], ["Ge", 0.25, 0.5, 0.1704], ["Ge", 0.5, 0.25, 0.1704], ["Ge", 0.75, 0.0, 0.1704], ["Ge", 0.5, 0.75, 0.1704], ["Ge", 0.75, 0.5, 0.1704], ["Ge", 0.125, 0.125, 0.1278], ["Ge", 0.375, 0.375, 0.1278], ["Ge", 0.125, 0.625, 0.1278], ["Ge", 0.375, 0.875, 0.1278], ["Ge", 0.625, 0.125, 0.1278], ["Ge", 0.875, 0.375, 0.1278], ["Ge", 0.625, 0.625, 0.1278], ["Ge", 0.875, 0.875, 0.1278], ["Ge", 0.0002, 0.0027, 0.0817], ["Ge", 0.2477, 0.2506, 0.0835], ["Ge", 0.9975, 0.4961, 0.0843], ["Ge", 0.2518, 0.749, 0.0852], ["Ge", 0.5024, 0.9986, 0.0866], ["Ge", 0.751, 0.2546, 0.0829], ["Ge", 0.4959, 0.4999, 0.0837], ["Ge", 0.7535, 0.7509, 0.0856], ["Ge", 0.1174, 0.3721, 0.0398], ["Ge", 0.3704, 0.1114, 0.0445], ["Ge", 0.1379, 0.8752, 0.0406], ["Ge", 0.3659, 0.6199, 0.0409], ["Ge", 0.6256, 0.3848, 0.0394], ["Ge", 0.8797, 0.1378, 0.0378], ["Ge", 0.6341, 0.8805, 0.0444], ["Ge", 0.8692, 0.6214, 0.0427], ["Ge", 0.0306, 0.2325, 0.9873], ["Ge", 0.3006, 0.9546, 0.9948], ["Ge", 0.0147, 0.7335, 0.0056], ["Ge", 0.2139, 0.5222, 0.9955], ["Ge", 0.5052, 0.2339, 0.0059], ["Ge", 0.7253, 0.0272, 0.997], ["Ge", 0.5079, 0.7476, 0.0078], ["Ge", 0.7131, 0.5452, 0.9954], ["O", 0.0095, 0.0845, 0.9639], ["O", 0.6297, 0.6325, 0.442], ["O", 0.8309, 0.2948, 0.8812], ["O", 0.3641, 0.9036, 0.7929], ["Sm", 0.0189, 0.9403, 0.7969], ["Nb", 0.2953, 0.0495, 0.78], ["Nb", 0.3432, 0.6972, 0.6642], ["Sm", 0.5816, 0.7445, 0.5876], ["O", 0.8119, 0.4102, 0.7917], ["O", 0.5962, 0.5674, 0.5677], ["O", 0.1428, 0.1203, 0.5778], ["Sm", 0.1176, 0.5142, 0.6796], ["O", 0.3941, 0.4377, 0.5821], ["O", 0.6457, 0.1552, 0.6282], ["O", 0.3891, 0.8018, 0.7058], ["O", 0.2018, 0.7285, 0.4662], ["Sm", 0.2235, 0.9253, 0.6918], ["Nb", 0.2743, 0.2995, 0.9262], ["O", 0.9982, 0.9491, 0.4738], ["O", 0.5985, 0.4427, 0.8471], ["O", 0.3888, 0.4239, 0.7866], ["O", 0.4962, 0.6759, 0.6455], ["O", 0.1405, 0.3418, 0.6497], ["O", 0.2339, 0.4517, 0.5315], ["O", 0.9051, 0.9707, 0.8853], ["Sm", 0.9348, 0.5831, 0.8135], ["O", 0.7743, 0.9865, 0.9477], ["O", 0.141, 0.3204, 0.8953], ["O", 0.1617, 0.7186, 0.6938], ["O", 0.6955, 0.7963, 0.8867], ["Nb", 0.885, 0.4249, 0.9153], ["O", 0.483, 0.4501, 0.4695], ["O", 0.0057, 0.7441, 0.7847], ["O", 0.802, 0.4444, 0.6955], ["O", 0.7548, 0.6429, 0.7983], ["O", 0.4225, 0.1457, 0.799], ["O", 0.9625, 0.584, 0.6455], ["O", 0.2608, 0.297, 0.4681], ["O", 0.2961, 0.0198, 0.9483], ["O", 0.8906, 0.2159, 0.5903], ["O", 0.3549, 0.3232, 0.7107], ["O", 0.1406, 0.887, 0.7486], ["Nb", 0.1747, 0.4892, 0.877], ["O", 0.352, 0.1679, 0.5241], ["O", 0.5029, 0.7117, 0.8239], ["O", 0.5664, 0.8719, 0.7559], ["O", 0.5171, 0.6247, 0.7435], ["Sm", 0.9659, 0.6866, 0.5862], ["O", 0.3049, 0.065, 0.7258], ["O", 0.3787, 0.8846, 0.4452], ["O", 0.4336, 0.2636, 0.9599], ["O", 0.5668, 0.0587, 0.5617], ["O", 0.1308, 0.1216, 0.4417], ["Sm", 0.1637, 0.1531, 0.5121], ["O", 0.1815, 0.2354, 0.9686], ["O", 0.605, 0.6509, 0.9792], ["O", 0.0274, 0.5345, 0.4702], ["Nb", 0.4478, 0.7583, 0.7762], ["O", 0.869, 0.3769, 0.4401], ["O", 0.0935, 0.872, 0.9269], ["O", 0.9062, 0.7856, 0.5319], ["O", 0.9712, 0.7146, 0.8636], ["O", 0.2197, 0.6516, 0.8853], ["Sm", 0.6596, 0.6358, 0.8526], ["O", 0.1135, 0.6365, 0.9794], ["O", 0.2215, 0.9636, 0.5246], ["O", 0.5921, 0.3169, 0.5527], ["Sm", 0.5997, 0.8082, 0.6935], ["Nb", 0.5172, 0.0523, 0.6152], ["Nb", 0.1378, 0.7068, 0.7514], ["O", 0.1481, 0.0865, 0.7978], ["Nb", 0.4243, 0.45, 0.7344], ["O", 0.4253, 0.8571, 0.98], ["O", 0.5942, 0.0357, 0.886], ["O", 0.3697, 0.9669, 0.5846], ["Nb", 0.0623, 0.465, 0.521], ["O", 0.7253, 0.4368, 0.6224], ["O", 0.5624, 0.9032, 0.6347], ["Sm", 0.6806, 0.298, 0.6774], ["O", 0.2869, 0.6835, 0.7738], ["O", 0.3903, 0.6927, 0.5613], ["O", 0.7598, 0.9179, 0.6876], ["O", 0.0667, 0.5576, 0.742], ["O", 0.9194, 0.8205, 0.9747], ["O", 0.6718, 0.1344, 0.7285], ["O", 0.9, 0.0225, 0.7539], ["O", 0.2345, 0.5879, 0.6245], ["Sm", 0.704, 0.5397, 0.746], ["Nb", 0.5714, 0.4289, 0.5926], ["O", 0.5412, 0.0413, 0.468], ["O", 0.8161, 0.51, 0.866], ["Sm", 0.4007, 0.3475, 0.5145], ["Nb", 0.2011, 0.9681, 0.5927], ["Sm", 0.6002, 0.0589, 0.7865], ["O", 0.875, 0.1682, 0.6768], ["O", 0.6404, 0.2276, 0.8213], ["Nb", 0.7296, 0.9491, 0.8778], ["O", 0.7355, 0.9693, 0.8232], ["Nb", 0.2814, 0.5816, 0.5705], ["Nb", 0.952, 0.9525, 0.9397], ["O", 0.9529, 0.5114, 0.5577], ["O", 0.09, 0.8519, 0.58], ["Sm", 0.4637, 0.0832, 0.9289], ["O", 0.1312, 0.017, 0.6441], ["O", 0.108, 0.4942, 0.8285], ["O", 0.7771, 0.8359, 0.4549], ["O", 0.0214, 0.5087, 0.909], ["Sm", 0.7347, 0.1746, 0.564], ["O", 0.2636, 0.4626, 0.9494], ["O", 0.2787, 0.8249, 0.6355], ["O", 0.7704, 0.5014, 0.948], ["Sm", 0.3354, 0.3152, 0.6466], ["Nb", 0.1098, 0.7756, 0.8804], ["Sm", 0.0261, 0.1906, 0.63], ["O", 0.7257, 0.6591, 0.6929], ["Nb", 0.7865, 0.8805, 0.51], ["Sm", 0.4233, 0.9966, 0.5201], ["O", 0.8005, 0.0347, 0.5231], ["Nb", 0.7377, 0.3543, 0.837], ["O", 0.3214, 0.5443, 0.6947], ["O", 0.3681, 0.2033, 0.8896], ["O", 0.5824, 0.3964, 0.7285], ["Sm", 0.1022, 0.8216, 0.5105], ["O", 0.394, 0.1382, 0.638], ["O", 0.521, 0.3735, 0.6457], ["O", 0.0402, 0.3091, 0.5156], ["Nb", 0.7988, 0.5647, 0.6527], ["O", 0.9395, 0.3191, 0.9561], ["O", 0.6475, 0.8339, 0.5333], ["O", 0.5995, 0.1183, 0.9817], ["O", 0.3292, 0.4246, 0.8762], ["O", 0.1364, 0.6435, 0.5477], ["O", 0.7721, 0.6828, 0.611], ["Nb", 0.8092, 0.0548, 0.7104], ["O", 0.1506, 0.8767, 0.8419], ["Sm", 0.4453, 0.3126, 0.8365]]}, "structure_after_r2scan": {"lattice_angstrom": [[11.361, 0.0, 0.0], [0.0, 11.361, 0.0], [0.0, 0.0, 33.341]], "sites_fractional": [["Ge", 0.0205, 0.0118, 0.4273], ["Ge", 0.2274, 0.2426, 0.4225], ["Ge", 0.9764, 0.4817, 0.4267], ["Ge", 0.276, 0.7746, 0.4271], ["Ge", 0.4898, 0.985, 0.4258], ["Ge", 0.7612, 0.2639, 0.4444], ["Ge", 0.5301, 0.5098, 0.4275], ["Ge", 0.7224, 0.7289, 0.4182], ["Ge", 0.1168, 0.3785, 0.3816], ["Ge", 0.3783, 0.129, 0.3847], ["Ge", 0.131, 0.8754, 0.382], ["Ge", 0.3804, 0.6229, 0.3855], ["Ge", 0.6392, 0.3627, 0.3848], ["Ge", 0.8636, 0.1305, 0.3883], ["Ge", 0.6169, 0.8748, 0.3794], ["Ge", 0.8757, 0.6231, 0.3824], ["Ge", 0.9931, 0.2451, 0.3422], ["Ge", 0.2534, 0.0043, 0.3413], ["Ge", 0.0018, 0.7506, 0.3414], ["Ge", 0.2506, 0.5022, 0.3421], ["Ge", 0.5026, 0.253, 0.3418], ["Ge", 0.7524, 0.0017, 0.342], ["Ge", 0.4951, 0.7462, 0.3398], ["Ge", 0.7494, 0.4964, 0.3412], ["Ge", 0.125, 0.125, 0.2982], ["Ge", 0.375, 0.375, 0.2982], ["Ge", 0.125, 0.625, 0.2982], ["Ge", 0.375, 0.875, 0.2982], ["Ge", 0.625, 0.125, 0.2982], ["Ge", 0.875, 0.375, 0.2982], ["Ge", 0.625, 0.625, 0.2982], ["Ge", 0.875, 0.875, 0.2982], ["Ge", 0.0, 0.0, 0.2556], ["Ge", 0.25, 0.25, 0.2556], ["Ge", 0.0, 0.5, 0.2556], ["Ge", 0.25, 0.75, 0.2556], ["Ge", 0.5, 0.0, 0.2556], ["Ge", 0.75, 0.25, 0.2556], ["Ge", 0.5, 0.5, 0.2556], ["Ge", 0.75, 0.75, 0.2556], ["Ge", 0.125, 0.375, 0.213], ["Ge", 0.375, 0.125, 0.213], ["Ge", 0.125, 0.875, 0.213], ["Ge", 0.375, 0.625, 0.213], ["Ge", 0.625, 0.375, 0.213], ["Ge", 0.875, 0.125, 0.213], ["Ge", 0.625, 0.875, 0.213], ["Ge", 0.875, 0.625, 0.213], ["Ge", 0.0, 0.25, 0.1704], ["Ge", 0.25, 0.0, 0.1704], ["Ge", 0.0, 0.75, 0.1704], ["Ge", 0.25, 0.5, 0.1704], ["Ge", 0.5, 0.25, 0.1704], ["Ge", 0.75, 0.0, 0.1704], ["Ge", 0.5, 0.75, 0.1704], ["Ge", 0.75, 0.5, 0.1704], ["Ge", 0.125, 0.125, 0.1278], ["Ge", 0.375, 0.375, 0.1278], ["Ge", 0.125, 0.625, 0.1278], ["Ge", 0.375, 0.875, 0.1278], ["Ge", 0.625, 0.125, 0.1278], ["Ge", 0.875, 0.375, 0.1278], ["Ge", 0.625, 0.625, 0.1278], ["Ge", 0.875, 0.875, 0.1278], ["Ge", 0.001, 0.0014, 0.0828], ["Ge", 0.2499, 0.2492, 0.0844], ["Ge", 0.9972, 0.496, 0.0852], ["Ge", 0.2525, 0.7481, 0.086], ["Ge", 0.5053, 0.9967, 0.0866], ["Ge", 0.753, 0.2524, 0.0836], ["Ge", 0.4974, 0.4978, 0.0845], ["Ge", 0.7539, 0.7505, 0.0861], ["Ge", 0.1194, 0.3718, 0.042], ["Ge", 0.3742, 0.1113, 0.0448], ["Ge", 0.1394, 0.8759, 0.0417], ["Ge", 0.3679, 0.619, 0.0424], ["Ge", 0.6278, 0.3822, 0.0403], ["Ge", 0.8837, 0.1361, 0.039], ["Ge", 0.6377, 0.8796, 0.0437], ["Ge", 0.8696, 0.621, 0.0431], ["Ge", 0.0356, 0.2306, 0.9917], ["Ge", 0.302, 0.9559, 0.9961], ["Ge", 0.0167, 0.7339, 0.0077], ["Ge", 0.2148, 0.5211, 0.999], ["Ge", 0.5119, 0.2296, 0.007], ["Ge", 0.7344, 0.0271, 0.9974], ["Ge", 0.5077, 0.7463, 0.0096], ["Ge", 0.7128, 0.5428, 0.9968], ["O", 0.0219, 0.0767, 0.9706], ["O", 0.6292, 0.6253, 0.4424], ["O", 0.8297, 0.2827, 0.8866], ["O", 0.396, 0.9144, 0.7999], ["Sm", 0.0023, 0.9528, 0.8111], ["Nb", 0.2758, 0.0447, 0.7885], ["Nb", 0.3291, 0.7093, 0.6699], ["Sm", 0.5708, 0.7256, 0.5917], ["O", 0.8181, 0.3925, 0.7943], ["O", 0.5758, 0.5407, 0.5752], ["O", 0.1376, 0.1135, 0.5807], ["Sm", 0.1235, 0.4902, 0.6892], ["O", 0.3733, 0.417, 0.589], ["O", 0.6147, 0.1494, 0.6276], ["O", 0.39, 0.8165, 0.7085], ["O", 0.2073, 0.7238, 0.469], ["Sm", 0.2384, 0.9587, 0.6963], ["Nb", 0.2788, 0.2929, 0.9306], ["O", 0.0165, 0.965, 0.4771], ["O", 0.6074, 0.4389, 0.8449], ["O", 0.3592, 0.4232, 0.7896], ["O", 0.478, 0.6659, 0.6523], ["O", 0.1187, 0.3258, 0.6516], ["O", 0.214, 0.4307, 0.5394], ["O", 0.929, 0.9743, 0.8873], ["Sm", 0.9492, 0.5838, 0.8112], ["O", 0.7843, 0.9939, 0.947], ["O", 0.1428, 0.3119, 0.9012], ["O", 0.1515, 0.7569, 0.6995], ["O", 0.7283, 0.7984, 0.8916], ["Nb", 0.8868, 0.416, 0.9186], ["O", 0.4777, 0.4426, 0.4696], ["O", 0.0094, 0.7651, 0.7857], ["O", 0.782, 0.4173, 0.7023], ["O", 0.7583, 0.6351, 0.8033], ["O", 0.4105, 0.1386, 0.8078], ["O", 0.9505, 0.5568, 0.6542], ["O", 0.2403, 0.3026, 0.4697], ["O", 0.2961, 0.0182, 0.9491], ["O", 0.8714, 0.1841, 0.5877], ["O", 0.301, 0.3622, 0.7079], ["O", 0.1774, 0.9095, 0.7618], ["Nb", 0.1762, 0.4826, 0.8833], ["O", 0.3418, 0.1469, 0.5186], ["O", 0.504, 0.7048, 0.8343], ["O", 0.5814, 0.8449, 0.7646], ["O", 0.5021, 0.6146, 0.7512], ["Sm", 0.9555, 0.6699, 0.5941], ["O", 0.2848, 0.1053, 0.738], ["O", 0.3763, 0.8855, 0.4461], ["O", 0.4417, 0.2592, 0.9611], ["O", 0.5614, 0.0186, 0.5656], ["O", 0.1312, 0.1226, 0.4369], ["Sm", 0.1432, 0.1327, 0.512], ["O", 0.1887, 0.231, 0.9745], ["O", 0.6039, 0.6479, 0.9808], ["O", 0.0221, 0.5354, 0.4742], ["Nb", 0.4499, 0.7552, 0.7867], ["O", 0.8687, 0.3787, 0.4402], ["O", 0.1064, 0.8654, 0.9316], ["O", 0.8846, 0.7661, 0.537], ["O", 0.9876, 0.7158, 0.8649], ["O", 0.2283, 0.644, 0.8899], ["Sm", 0.6724, 0.6298, 0.8607], ["O", 0.116, 0.6355, 0.9826], ["O", 0.2095, 0.942, 0.5318], ["O", 0.5642, 0.2973, 0.5559], ["Sm", 0.6016, 0.7919, 0.6998], ["Nb", 0.502, 0.0281, 0.6192], ["Nb", 0.1446, 0.7276, 0.7549], ["O", 0.1428, 0.0967, 0.8129], ["Nb", 0.3993, 0.4602, 0.7391], ["O", 0.4241, 0.8549, 0.9815], ["O", 0.5968, 0.0143, 0.8786], ["O", 0.3583, 0.9738, 0.5878], ["Nb", 0.0489, 0.4505, 0.524], ["O", 0.7068, 0.4117, 0.6286], ["O", 0.5634, 0.8888, 0.6393], ["Sm", 0.6557, 0.2697, 0.6847], ["O", 0.2853, 0.7008, 0.7837], ["O", 0.3743, 0.6708, 0.5671], ["O", 0.7678, 0.9005, 0.6964], ["O", 0.0713, 0.573, 0.7509], ["O", 0.922, 0.8196, 0.9756], ["O", 0.6653, 0.1077, 0.7391], ["O", 0.927, 0.0276, 0.7546], ["O", 0.2221, 0.5836, 0.6332], ["Sm", 0.6881, 0.5166, 0.7546], ["Nb", 0.5542, 0.4009, 0.5991], ["O", 0.5508, 0.0281, 0.4705], ["O", 0.8291, 0.4959, 0.8685], ["Sm", 0.3867, 0.3368, 0.5162], ["Nb", 0.1871, 0.9567, 0.5959], ["Sm", 0.5807, 0.0303, 0.8002], ["O", 0.8419, 0.1546, 0.6801], ["O", 0.644, 0.2168, 0.8277], ["Nb", 0.7501, 0.9506, 0.8809], ["O", 0.7745, 0.9634, 0.8266], ["Nb", 0.2661, 0.5617, 0.5787], ["Nb", 0.9679, 0.9509, 0.9424], ["O", 0.9417, 0.4938, 0.5619], ["O", 0.0721, 0.8415, 0.5852], ["Sm", 0.4717, 0.07, 0.9282], ["O", 0.1177, 0.0124, 0.647], ["O", 0.1123, 0.48, 0.8348], ["O", 0.7893, 0.8143, 0.4562], ["O", 0.0241, 0.5015, 0.915], ["Sm", 0.712, 0.1531, 0.5595], ["O", 0.2648, 0.4584, 0.9538], ["O", 0.2711, 0.8315, 0.6372], ["O", 0.7673, 0.4949, 0.9494], ["Sm", 0.3114, 0.2784, 0.6473], ["Nb", 0.1259, 0.7727, 0.8838], ["Sm", 0.9992, 0.1754, 0.6327], ["O", 0.7197, 0.633, 0.6997], ["Nb", 0.7644, 0.8507, 0.5113], ["Sm", 0.4159, 0.9697, 0.5203], ["O", 0.7867, 0.0036, 0.5217], ["Nb", 0.7442, 0.3418, 0.8401], ["O", 0.2976, 0.584, 0.71], ["O", 0.369, 0.1975, 0.893], ["O", 0.5463, 0.382, 0.734], ["Sm", 0.0854, 0.8024, 0.5135], ["O", 0.3808, 0.094, 0.6536], ["O", 0.4953, 0.3534, 0.6515], ["O", 0.019, 0.2979, 0.5147], ["Nb", 0.7876, 0.536, 0.6595], ["O", 0.9413, 0.3116, 0.9598], ["O", 0.6202, 0.805, 0.531], ["O", 0.6073, 0.1157, 0.9829], ["O", 0.3308, 0.418, 0.8829], ["O", 0.1264, 0.6273, 0.5534], ["O", 0.7566, 0.6568, 0.6186], ["Nb", 0.8065, 0.0412, 0.7188], ["O", 0.1699, 0.8751, 0.8463], ["Sm", 0.4427, 0.3113, 0.8381]]}, "definitions": "The barrier for holes is the channel's valence edge less the insulator's, and that for electrons is the insulator's conduction edge less the channel's. By our own rule, the glass's valence edge passes over one filled level for every 20 anions, which in oxides usually puts it 0.2 to 0.7 eV under the highest, and with nitrogen can put it further. Its conduction edge passes over up to as many empty levels that are spread over fewer than ten atoms.", "run_times": ["r²SCAN and HSE06 on the channel's crystal in our DFT code (8 atoms): 44 s on 16 vCPUs (Intel Xeon).", "melt, quench and vibrations of the glass with PET-MAD, 6 runs (96 atoms): 1,449 to 2,962 s each on 4 vCPUs (AMD EPYC).", "r²SCAN relaxation of the glass in our DFT code, 6 runs (96 atoms): 382 to 1,274 s each on 16 vCPUs (Intel Xeon).", "levels of the glass in our DFT code, once with HSE06 and twice with dielectric-dependent PBE0, 6 runs (96 atoms): 202 to 766 s each on 16 vCPUs (AMD EPYC, Intel Xeon).", "melt and quench of the insulator on the channel with PET-MAD, 10 runs (224 atoms): 546 to 1,576 s each on 16 vCPUs (AMD EPYC, Intel Xeon).", "r²SCAN relaxation of the stack in our DFT code, 10 runs (224 atoms): 318 to 678 s each on 16 vCPUs (AMD EPYC, Intel Xeon)."]}